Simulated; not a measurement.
{"formula": "Mg4HgS5", "space_group": "R3m", "property": "vacancy", "of": {"defect": "Hg vacancy", "charge": 0}, "method": {"name": "r²SCAN supercell, relaxed in a fixed cell", "program": "dft", "known_error": "In 25 pure metals the vacancy's energy was 0.3 eV from the measured one on average and up to 1.1 eV off, and five vacancies other than O's in compounds with a gap were 0.2 to 1.1 eV too low; no alloy or metallic compound was checked, and of magnetic compounds only two oxides, whose O vacancies were 0.3 and 0.9 eV too high."}, "notes": ["It is in a supercell of 70 atoms that repeats every 10.7 Å.", "In the compound the chemical potential of Hg is at most its element's, and wherever it is lower, the vacancy costs less by as much.", "This functional tends to spread holes that may really be localised, with a distortion and a deep level, and no starting structure was made to localise a single one.", "Only the neutral defect was calculated, though in a crystal with a gap a charged one may cost less.", "The values leave out spin–orbit coupling.", "The remaining notes are on the crystal's structure and ground state.", "The gap in r²SCAN is typically 20 to 30% too narrow, by our tests."], "caution": "Some of these results are doubtful; see the notes after them.", "values": {"formation_energy_with_its_atom_put_in_its_element_eV": 2.32, "the_same_with_no_atom_moved_eV": 2.86, "element_as": "solid Hg (space group R-3m)", "change_of_net_moment_muB": null}, "structure": {"cell": {"a": 4.044, "c": 49.432}, "sites": [["Mg", "3a", 0, 0, 0], ["Mg", "3a", 0, 0, 0.1969], ["Mg", "3a", 0, 0, 0.3988], ["Mg", "3a", 0, 0, 0.7978], ["Hg", "3a", 0, 0, 0.597], ["S", "3a", 0, 0, 0.1472], ["S", "3a", 0, 0, 0.3492], ["S", "3a", 0, 0, 0.5454], ["S", "3a", 0, 0, 0.7482], ["S", "3a", 0, 0, 0.9505]], "relaxed_in": "r²SCAN", "starting_structure": "a calculated one from the Alexandria database"}, "ground_state": {"method": "r²SCAN", "program": "dft", "energy_above_hull_meV_per_atom": 38, "magnetic_order": "none"}, "notes_on_the_results": {"notes": ["Relaxing moves the nearest atoms: 4 S by 0.05 to 0.28 Å inwards. The distances that shorten by 0.4 Å or more, to under 3.6 Å, are 3 S–S from 4.04 to 3.58 Å.", "It has no moment. A state with 1.0 μB lies 0.04 eV lower in this cell. It was set aside, since it lies higher once each has its estimated correction for band filling. That estimate is rough for such a vacancy, so its moment is unsure. The crystal's gap in r²SCAN is 1.72 eV, and the vacancy leaves 2.0 holes in the valence band or near it. Electrons or holes crowd the band of so small a cell, and an estimate of that, 0.73 eV, has been taken off the energy. Even so, the vacancy's energy can lie 0.5 eV from a lone one's.", "A learned potential (PET-OMat) gave DFT its first guess. It also pushed the atoms around this vacancy to look for other minima, and the lowest that it reached in that way led DFT to a higher form. Two further starting structures for DFT had a new bond between two of the vacancy's anions. Those gave no clearly lower form. Also relaxed: the same site from a pushed guess, 0.04 eV higher, but 0.69 eV lower without our estimates for crowded bands (its largest move is S's 1.00 Å and its shortest new contact is S–S at 2.11 Å); the same site from a starting structure with bonded anions, 0.74 eV higher (its largest move is S's 1.66 Å and its shortest new contact is S–S at 2.12 Å). A hybrid might put the form with bonded anions lowest, since a functional without exact exchange favours holes that are spread out. HSE with 34.5% exact exchange and spin–orbit coupling puts the Te–Te pair of CdTe's Cd vacancy 0.52 eV under the tetrahedral form (Kavanagh et al., arXiv:2103.00984)."]}, "run_times": {"this_property": ["The learned potential PET-OMat, relaxations of a supercell with a vacancy (69 atoms, 1 defect position): 28 s on 16 vCPUs (Intel Xeon).", "r²SCAN relaxation in a fixed cell, 6 runs (4 k-points): from 14 s (70 atoms, 5 steps) to 61 s (69 atoms, spin-polarised, 4 steps) on 16 vCPUs, summing to 3.5 min.", "r²SCAN single point, 11 runs (69 atoms): from 15 s (4 k-points, spin-polarised) to 53 s (12 k-points) on 16 vCPUs, summing to 5.6 min.", "r²SCAN single point, 2 runs (10 atoms): 16 s (28 k-points) and 19 s (84 k-points) on 4 vCPUs (Intel Xeon).", "Together these used 2.6 vCPU-hours.", "Its runs, timed or not, include those on the perfect crystal, but not any shared ones behind its element's energy."]}}